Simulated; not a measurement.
{"formula": "Y4ZnS2", "space_group": "Cmcm", "property": "electric field gradients and quadrupole couplings", "method": {"name": "r²SCAN", "program": "dft", "known_error": "In our tests on 74 crystals, 83 quadrupole couplings of various elements lay typically 10% from the measured ones, and within 25% four times in five, though small ones can be far off."}, "notes": ["The gradients are for atoms at rest. Vzz is the tensor's principal value of largest size. A coupling is the size of eQVzz/h, for the isotope's tabulated quadrupole moment Q (Stone, IAEA, INDC(NDS)-0833, 2021). A site's number counts its element's sites in the structure's order."], "caution": "Some of these results are doubtful; see the notes after them.", "values": {"sites": {"Y1": {"Vzz_1e21_V_per_m2": 1.94, "asymmetry": 0.11}, "Y2": {"Vzz_1e21_V_per_m2": -2.07, "asymmetry": 0.57}, "Y3": {"Vzz_1e21_V_per_m2": -3.72, "asymmetry": 0.06}, "Zn": {"Vzz_1e21_V_per_m2": -1.78, "asymmetry": 0.05, "Vzz_axis": "along c", "isotope": "67Zn", "quadrupole_coupling_size_MHz": 5.25, "highest_NQR_line_MHz": 1.57}, "S": {"Vzz_1e21_V_per_m2": -0.52, "asymmetry": 0.85, "isotope": "33S", "quadrupole_coupling_size_MHz": 0.879, "highest_NQR_line_MHz": 0.489}}}, "structure": {"cell": {"a": 3.924, "b": 12.783, "c": 13.494}, "sites": [["Y", "4a", 0, 0, 0], ["Y", "4c", 0, 0.4406, 0.25], ["Y", "8f", 0, 0.2708, 0.6208], ["Zn", "4c", 0, 0.1133, 0.25], ["S", "8f", 0, 0.3643, 0.0594]], "relaxed_in": "r²SCAN", "starting_structure": "a calculated one from the Alexandria database"}, "ground_state": {"method": "r²SCAN", "program": "dft", "energy_above_hull_meV_per_atom": 1, "magnetic_order": "none"}, "notes_on_the_results": {"notes": ["At Y1, Y2, Y3 and S, a coarser mesh of k-points may change the gradient by up to a quarter, or by 0.04 × 10²¹ V/m² where it is small.", "Where the asymmetry is near 1, Vzz's sign and axis say little."]}, "run_times": {"this_property": ["r²SCAN single point with electric field gradients, 2 runs (14 atoms): 11 s (324 k-points) and 17 s (576 k-points) on 16 vCPUs (AMD EPYC)."]}}